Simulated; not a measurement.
{"formula": "NaHSO4·H2O", "space_group": "Cc", "property": "electric field gradients and quadrupole couplings", "method": {"name": "r²SCAN", "program": "dft", "known_error": "In our tests on 74 crystals, 83 quadrupole couplings of various elements lay typically 10% from the measured ones, and within 25% four times in five, though small ones can be far off."}, "notes": ["The gradients are for atoms at rest. Vzz is the tensor's principal value of largest size. A coupling is the size of eQVzz/h, for the isotope's tabulated quadrupole moment Q (Stone, IAEA, INDC(NDS)-0833, 2021). A site's number counts its element's sites in the structure's order.", "Our tests had no ²H. Where water or a CH₃, NH₃ or NH₄ group turns, a measured coupling is an average, and can be far smaller.", "The remaining notes are on the crystal's structure and ground state.", "The gap in r²SCAN is typically 20 to 30% too narrow, by our tests."], "caution": "Some of these results are doubtful; see the notes after them.", "structure": {"cell": {"a": 7.78, "b": 7.724, "c": 7.972, "beta": 117.27}, "sites": [["Na", "4a", 0, 0.0269, 0], ["H", "4a", 0.0531, 0.2599, 0.2955], ["H", "4a", 0.342, 0.3016, 0.7125], ["H", "4a", 0.3827, 0.0402, 0.4963], ["S", "4a", 0.0174, 0.3818, 0.7487], ["O", "4a", 0.0895, 0.2417, 0.6767], ["O", "4a", 0.1592, 0.4815, 0.3383], ["O", "4a", 0.3399, 0.0321, 0.0749], ["O", "4a", 0.4291, 0.1797, 0.3651], ["O", "4a", 0.4729, 0.3433, 0.7513]], "relaxed_in": "r²SCAN", "starting_structure": "a measured one from the Crystallography Open Database"}, "values": {"sites": {"Na": {"Vzz_1e21_V_per_m2": -1.0, "asymmetry": 0.42, "Vzz_axis": "at 14° to its shortest bond (to O)", "isotope": "23Na", "quadrupole_coupling_size_MHz": 2.52, "highest_NQR_line_MHz": 1.3}, "H1": {"Vzz_1e21_V_per_m2": 3.74, "asymmetry": 0.12, "isotope": "2H", "quadrupole_coupling_size_MHz": 0.258, "highest_NQR_line_MHz": 0.202}, "H2": {"Vzz_1e21_V_per_m2": 3.77, "asymmetry": 0.12, "isotope": "2H", "quadrupole_coupling_size_MHz": 0.261, "highest_NQR_line_MHz": 0.203}, "H3": {"Vzz_1e21_V_per_m2": 2.67, "asymmetry": 0.15, "isotope": "2H", "quadrupole_coupling_size_MHz": 0.185, "highest_NQR_line_MHz": 0.146}, "S": {"Vzz_1e21_V_per_m2": 5.64, "asymmetry": 0.12, "isotope": "33S", "quadrupole_coupling_size_MHz": 9.46, "highest_NQR_line_MHz": 4.74}, "O1": {"Vzz_1e21_V_per_m2": 13.0, "asymmetry": 0.03, "isotope": "17O", "quadrupole_coupling_size_MHz": 8.02, "highest_NQR_line_MHz": 2.4}, "O2": {"Vzz_1e21_V_per_m2": 12.9, "asymmetry": 0.15, "isotope": "17O", "quadrupole_coupling_size_MHz": 7.99, "highest_NQR_line_MHz": 2.39}, "O3": {"Vzz_1e21_V_per_m2": 14.7, "asymmetry": 0.93, "isotope": "17O", "quadrupole_coupling_size_MHz": 9.12, "highest_NQR_line_MHz": 2.44}, "O4": {"Vzz_1e21_V_per_m2": 13.2, "asymmetry": 0.07, "isotope": "17O", "quadrupole_coupling_size_MHz": 8.16, "highest_NQR_line_MHz": 2.44}, "O5": {"Vzz_1e21_V_per_m2": -14.2, "asymmetry": 0.82, "isotope": "17O", "quadrupole_coupling_size_MHz": 8.77, "highest_NQR_line_MHz": 2.39}}}, "ground_state": {"method": "r²SCAN", "program": "dft", "energy_above_hull_meV_per_atom": 0, "magnetic_order": "none"}, "notes_on_the_results": {"notes": ["Where the asymmetry is near 1, Vzz's sign and axis say little."]}, "run_times": {"this_property": ["r²SCAN single point with electric field gradients (20 atoms, 175 k-points): 7 s on 16 vCPUs (AMD EPYC)."]}}